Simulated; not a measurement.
{"formula": "LaAuSb2", "space_group": "P4/nmm", "property": "a first look at the mean thermal expansion and, from orthorhombic up, each axis's", "method": {"name": "quasi-harmonic phonons in a learned potential, starting from the crystal as relaxed in r²SCAN+rVV10", "program": "the learned potential PET-MAD", "settings": {"potential": "PET-MAD"}, "run_in": "PET-MAD", "by_quantity": ["bulk modulus: PET-MAD, Reuss's bound at 300 K, on a structure that the potential relaxed and DFT didn't", "Grüneisen parameter: PET-MAD, quasi-harmonic to first order, on a structure that the potential relaxed and DFT didn't, at 300 K", "heat capacity: PET-MAD, quasi-harmonic to first order, at constant pressure, on a structure that the potential relaxed and DFT didn't, at 300 K", "linear thermal expansion: PET-MAD, quasi-harmonic to first order, on a structure that the potential relaxed and DFT didn't, at 300 K; a mean over directions"], "in_general": "The potential, not DFT, relaxes the crystal, whose phonons are calculated with it pulled and pushed. Grüneisen's relation gives the expansion, at the volume of 0 K. A potential's phonons can change erratically with strain. Which axis expands most is often wrong. The potential gives the forces and stresses. Our own scripts relax the crystal and take its compliance and force constants by finite differences, phonopy interpolates those, and the scripts sum over the modes.", "caveats": ["This first-order formula was chosen here over the full quasi-harmonic one because it matched measured expansions better, and this crystal may have been among those compared."]}, "caution": "Some of these results are doubtful; see the notes after them.", "structure": {"origin_choice": 2, "cell": {"a": 4.436, "c": 10.594}, "sites": [["La", "2c", 0.25, 0.25, 0.2545], ["Au", "2a", 0.75, 0.25, 0], ["Sb", "2b", 0.75, 0.25, 0.5], ["Sb", "2c", 0.25, 0.25, 0.8319]], "relaxed_in": "r²SCAN+rVV10", "starting_structure": "a measured one from the Crystallography Open Database"}, "values": {"mean_linear_thermal_expansion_at_300_K_by_a_learned_potential_in_10⁻⁶/K": 18.3, "mean_linear_thermal_expansion_from_300_to_1000_K_by_a_learned_potential_in_10⁻⁶/K": null, "mean_Grüneisen_parameter_at_300_K_by_a_learned_potential": 2.27, "thermal_pressure_coefficient_at_300_K_by_a_learned_potential_in_MPa/K": 3.49, "Reuss_bulk_modulus_at_300_K_by_a_learned_potential_in_GPa": "60.5 (and 64.0 at 0 K without vibrations)", "heat_capacity_at_constant_pressure_at_300_K_by_a_learned_potential_in_J/(K·mol_of_atoms)": 25.5, "thermal_expansion_along_a_at_300_K_by_a_learned_potential_in_10⁻⁶/K": 24.7, "thermal_expansion_along_b_at_300_K_by_a_learned_potential_in_10⁻⁶/K": 24.7, "thermal_expansion_along_c_at_300_K_by_a_learned_potential_in_10⁻⁶/K": 5.7}, "notes_on_the_results": {"notes": ["Thermal expansion, quasi-harmonic to first order, in the learned potential PET-MAD, which learned r²SCAN. The potential itself relaxed the crystal, to 26.45 Å³ per atom, and every value here is for that structure, which DFT didn't relax. The phonons are on a dense mesh, with the crystal pulled and pushed a little. The axes are those of its cell in P4/nmm, with a = 4.52 and c = 10.35 Å. The values along them are very unsure: the length of our pulls alone can part two equivalent directions by 10 × 10⁻⁶/K, as it did when hcp Zr was treated as orthorhombic. It leaves out electrons, spins, defects, melting and other changes of phase, and any anharmonicity beyond the modes' shift with strain.", "At 300 K the mean linear coefficient is 18.3 × 10⁻⁶/K: 24.7 across c and 5.7 along c. The mean coefficient is 16.5 at 100 K, 18.0 at 200 K, 18.4 at 400 K, 18.5 at 500 K and 18.5 at 700 K. By 1000 K its length along an axis has changed by over 1.7%, beyond which this first-order theory isn't trusted. At face value, and if the crystal stays solid, it gives an average of 18.5 from 300 to 1000 K, which isn't counted as a result. The modes and the stiffness are kept as at 0 K, so a real crystal's coefficient usually rises further when hot.", "At 300 K the coefficient is the mean Grüneisen parameter, 2.27, times the heat capacity, 1.54 J/(K cm³), over three times the bulk modulus, 63.4 GPa by Reuss's bound, all at the volume that zero-point motion gives at 0 K. The first two multiply to the thermal pressure coefficient, by which the pressure rises at fixed volume: 3.49 MPa/K.", "The lowest third of the modes, at 45 cm⁻¹ on average and with 61% of their kinetic energy on Au, have a Grüneisen parameter of 2.57, and add 7.0 × 10⁻⁶/K to the mean coefficient. For the middle third (84 cm⁻¹, 55% on Sb) those are 2.24 and 6.0, and for the highest (119 cm⁻¹, 64% on Sb) 1.98 and 5.3.", "If the cell were held, the thermal pressure would grow by 3.87 across c and 2.94 along c, in MPa/K. The compliances that turn that into strain, at the volume of 0 K, are S₁₁ + S₁₂ = 11.8, S₁₃ = −7.15 and S₃₃ = 20.8 per TPa.", "Zero-point motion changes the static crystal's volume by +0.32%, and warming to 300 K by a further +1.38%. That takes the bulk modulus from the static crystal's 64.0 GPa to 60.5. The heat capacity at 300 K is 24.6 J/(K·mol of atoms) at constant volume, and 25.5 at constant pressure."], "on_the_method": {"caveats": ["The phonons are on a dense mesh, with the crystal pulled and pushed a little. The axes are those of its cell in P4/nmm, with a = 4.52 and c = 10.35 Å. The values along them are very unsure: the length of our pulls alone can part two equivalent directions by 10 × 10⁻⁶/K, as it did when hcp Zr was treated as orthorhombic. It leaves out electrons, spins, defects, melting and other changes of phase, and any anharmonicity beyond the modes' shift with strain."]}}, "run_times": {"this_calculation": ["The learned potential PET-MAD, relaxation (8 atoms): 14 s on 4 vCPUs (AMD EPYC).", "The learned potential PET-MAD, relaxation, and quasi-harmonic phonons in supercells (8-atom unit cell): 2.5 min on 4 vCPUs (AMD EPYC).", "Together these used 11 vCPU-minutes."]}}